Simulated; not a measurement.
{"formula": "C11H10ClNO3", "space_group": "P2_1", "property": "refractive index and optical absorption", "method": {"name": "r²SCAN+rVV10 by independent particles, moved to HSE06's gap, without excitons, local fields, phonons or spin–orbit coupling", "program": "dft", "known_error": "In our tests on three crystals of molecules or rare-gas atoms the refractive index was 6 to 9% too high, partly because their relaxed cells are denser than the measured ones."}, "notes": ["Local fields, which are strong in a molecule or a molecular ion, would lower the index most along its bonds, and can halve the birefringence, though they hardly changed a carbonate's.", "The onsets rest on HSE06's gap, which is too narrow in such crystals, and leave out excitons, which lower a real edge and so take back much of that error, or reverse it. In our two tests, that gap lay 0.3 and 0.4 eV above the measured edge of absorption.", "Coordinates of k are in the reciprocal axes of the conventional cell.", "The remaining notes are on the crystal's structure and ground state.", "In a crystal of molecules, the gap in r²SCAN+rVV10 was typically 35 to 45% narrower than by G₀W₀ in our tests."], "structure": {"cell": {"a": 6.237, "b": 7.153, "c": 11.607, "beta": 102.53}, "sites": [["C", "2a", 0.0251, 0, 0.0388], ["C", "2a", 0.0611, 0.5692, 0.4636], ["C", "2a", 0.1185, 0.9314, 0.1504], ["C", "2a", 0.1366, 0.9809, 0.9485], ["C", "2a", 0.1707, 0.0454, 0.6033], ["C", "2a", 0.3255, 0.8496, 0.1748], ["C", "2a", 0.343, 0.8928, 0.9683], ["C", "2a", 0.4107, 0.877, 0.7601], ["C", "2a", 0.4355, 0.8323, 0.0836], ["C", "2a", 0.4226, 0.3232, 0.3085], ["C", "2a", 0.4681, 0.8594, 0.8786], ["H", "2a", 0.0669, 0.667, 0.5355], ["H", "2a", 0.0596, 0.0347, 0.8626], ["H", "2a", 0.0639, 0.8677, 0.7158], ["H", "2a", 0.132, 0.4361, 0.4992], ["H", "2a", 0.1342, 0.5671, 0.9775], ["H", "2a", 0.1635, 0.6218, 0.4056], ["H", "2a", 0.3992, 0.799, 0.2625], ["H", "2a", 0.3665, 0.3066, 0.089], ["H", "2a", 0.4019, 0.2125, 0.4588], ["H", "2a", 0.4034, 0.268, 0.8985], ["O", "2a", 0.2255, 0.3399, 0.269], ["O", "2a", 0.3279, 0.131, 0.5791], ["O", "2a", 0.4887, 0.7499, 0.5879], ["N", "2a", 0.201, 0.925, 0.6955], ["Cl", "2a", 0.0287, 0.4467, 0.7392]], "relaxed_in": "r²SCAN+rVV10", "starting_structure": "a measured one from the Crystallography Open Database"}, "values": {"refractive_index_at_long_wavelengths": 1.82, "electronic_permittivity": 3.35, "refractive_index_at_589_nm": 1.9, "refractive_index_at_589_nm_by_polarisation": {"along b": 1.61, "at 28° from a": 1.81, "at 15° from c": 2.27}, "birefringence_at_long_wavelengths": 0.507, "birefringence_at_589_nm": 0.656, "abbe_number": 12, "onset_of_direct_absorption_at_1_per_μm_eV": 3.68, "onset_above_band_gap_eV": 0.0, "onset_of_direct_absorption_at_10_per_μm_eV": 3.7, "direct_absorption_at_589_nm_per_μm": 0, "efficiency_of_an_ideal_solar_cell_0.5_μm_thick_by_direct_absorption_percent": 0.6}, "ground_state": {"method": "r²SCAN+rVV10", "program": "dft", "energy_above_hull_meV_per_atom": 239, "magnetic_order": "none"}, "notes_on_the_results": {"notes": ["Every transition is moved up by 0.74 eV, which makes the least direct gap 3.68 eV, as in HSE06. That is also its band gap.", "The transition across r²SCAN+rVV10's least direct gap, at the zone-boundary point k = (0, 0, 0.5), is allowed: its Kane energy 2|p|²/m is 1.89 eV, as a mean over polarisations.", "The polarisations' onsets lie close together: their spread, from where one reaches 1 per μm to where all do, is 0.08 eV.", "Up to 11 eV, the mean ε₂, smoothed by 0.1 eV, has 5 peaks, of which the lowest in energy and the most prominent are 9.8 at 3.8 eV, 2.2 at 4.9 eV, 2.6 at 6.1 eV and 1.6 at 8.0 eV.", "The mean indices, the absorption, its onsets and the efficiency are from n and k averaged over the three principal polarisations, whose permittivities are the eigenvalues of the complex tensor. The electronic permittivity is the mean of those eigenvalues in the static limit, and so needn't be the mean index squared.", "At photon energies where a polarisation has a negative ε₁ and an ε₂ under 0.05, it reflects light and hardly absorbs it, so its k counts as zero in the absorption, the onsets and the efficiency.", "The remaining notes are on the crystal's structure and ground state.", "Its volume ends 8% smaller than in the measured structure from which it began. The calculation leaves out thermal and zero-point expansion."]}, "run_times": {"this_property": ["HSE06 single point with band energies (52 atoms, 24 k-points, bands at 5 k-points): 30 s on 32 vCPUs (AMD EPYC).", "r²SCAN+rVV10 single point with independent-particle optics (52 atoms, 36 k-points, 208 bands, k·p interpolation between the k-points): 47 s on 16 vCPUs (AMD EPYC).", "r²SCAN+rVV10 single point with independent-particle optics (52 atoms, 36 k-points, 1 k-point for the optics, 73 empty bands): 33 s on 16 vCPUs (AMD EPYC).", "Together these used 37 vCPU-minutes."]}}